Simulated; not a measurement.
{"formula": "CaFe4Al8", "space_group": "I4/mmm", "property": "surface energy and work function", "of": {"face": "(1 0 0)", "terminations": ["Al, with Al at 0.58 Å and 4 Fe at 0.78 Å beneath it as cut", "CaAl4, with Al at 1.41 Å beneath it as cut"]}, "method": {"name": "r²SCAN on a slab", "program": "dft", "known_error": "In our r²SCAN tests on four faces of Fe and Ni, work functions were 0.25 to 1.0 eV too low, and Fe's mean surface energy matched measurement; other magnets' are untested."}, "notes": ["The slab was started in the crystal's magnetic order, and no other was tried at the face.", "The surface stress is rough: in our test on one face of a metal, it went from 0.8 to 1.9 N/m with the mesh and the thickness.", "The moments are sizes, for each element's outermost atoms, however deep those lie. Each is within a sphere whose radius is about 0.4 of its atom's shortest bond, so a change in that bond at the face changes the value by that alone.", "The cut breaks 25.0 Al–Al (2.78 to 3.21 Å), 18.2 Fe–Al (2.53 to 2.64 Å), 9.1 Ca–Fe (3.34 Å) and 6.8 Ca–Al (2.97 to 3.20 Å) bonds per nm², for the two new faces together.", "The slab's two sides differ, so its energy and stress are their means, and any pair of numbers is in the order of the terminations.", "The slab is bare and stoichiometric. A learned potential (PET-OMat) chose its cut and starting positions, from which r²SCAN relaxed it, with its middle held. A reconstruction may have been missed, and no other thickness was tried.", "The remaining notes are on the crystal's structure and ground state.", "r²SCAN can give a metal moments that are too large, or that the real one lacks, and can choose the wrong order."], "structure": {"cell": {"a": 8.757, "c": 5.032}, "sites": [["Ca", "2a", 0, 0, 0], ["Fe", "8f", 0.25, 0.25, 0.25], ["Al", "8i", 0.3392, 0, 0], ["Al", "8j", 0.2735, 0.5, 0]], "relaxed_in": "r²SCAN", "starting_structure": "a calculated one from the Materials Project", "slab": {"atoms": 39, "thickness_A": 13.1, "surface_cell": {"a": 5.03, "b": 8.76, "gamma": 90.0}}}, "values": {"mean_surface_energy_J_per_m2": 1.53, "work_function_eV": [4.39, 4.05], "mean_tensile_surface_stress_averaged_over_directions_N_per_m": 1.2, "outer_atoms_move_out_from_slab_middle_A": [{"Al": 0.0}, {"Ca": 0.29, "Al": {"least": -0.09, "greatest": 0.03}}], "moment_within_spheres_of_topmost_atoms_μB": [{"Fe": 2.41}, {"Fe": 2.15}], "their_moment_within_spheres_in_the_crystal_μB": [{"Fe": 2.13}, {"Fe": 2.13}]}, "ground_state": {"method": "r²SCAN", "program": "dft", "energy_above_hull_meV_per_atom": 0, "magnetic_order": "ferromagnetic"}, "run_times": {"this_property": ["The learned potential PET-OMat, first guess at the structure, which DFT may not use (13 atoms): 9 s on 4 vCPUs (AMD EPYC).", "The learned potential PET-OMat, screening and relaxations of candidate slabs, 3 runs (at most 96 atoms): from 82 s (1 face) to 4.7 min (12 faces) on 16 vCPUs (AMD EPYC), summing to 7.9 min.", "r²SCAN relaxation in a fixed cell, 5 runs (spin-polarised, cell with vacuum, 5 steps): from 62 s (26 atoms, 64 k-points) to 6.8 min (78 atoms, 18 k-points) on 16 vCPUs (AMD EPYC), summing to 15 min.", "r²SCAN single point, 10 runs (spin-polarised): from 22 s (13 atoms, 11×11×11 k-mesh) to 10 min (78 atoms, 45 k-points, cell with vacuum) on 16 vCPUs (AMD EPYC), summing to 26 min.", "Together these used 13 vCPU-hours.", "These runs were for 5 cuts of its faces together."]}}